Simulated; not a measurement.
{"material": "amorphous Ti₃₃Pb₂₈Nb₂₀Si₁₉ oxide", "nominal_atomic_percent": {"Nb": 7.09, "O": 64.54, "Pb": 9.93, "Si": 6.74, "Ti": 11.7}, "how_its_cells_were_made": "The learned potential PET-MAD-S 1.6 cooled 6 melts of about 100 atoms (starting temperature 3500 to 4100 K) at 77 to 90 K/ps, with its pressure corrected to DFT's, to 45% of their starting temperature, and then to 300 K in a few ps. VASP, in r²SCAN+rVV10 without spin, then relaxed each glass's atoms and volume at 0 K. Springs kept the hot anions from pairing. So fast a quench leaves more disorder than a real glass has, and the composition may really crystallise or unmix.", "cells": 6, "density": {"method": "The volume that VASP's r²SCAN+rVV10 gave after the learned potential's quench.", "known_error": "It was 4% from the measured density (root mean square) in 45 oxide glasses and dense films.", "caution": "Some of these results are doubtful; see the notes after them.", "g_per_cm3": 5.02, "notes_on_the_results": {"caution": ["In cell 6, 7.9% of the volume lies over 2.2 Å from any atom, where another cell of this glass has 1%. Such holes can put the density, the conductivity and the dielectric constants far under a dense film's."]}}, "thermal_conductivity": {"method": "Calculated by the harmonic theory of Allen and Feldman, in r²SCAN+rVV10 without spin, by our plane-wave PAW DFT code. That relaxed each cell's atoms again at its volume, to 0.003 eV/Å, and found its force constants by perturbation theory, at 500 eV and Γ. They were interpolated to 4×4×4 wavevectors, with the long-ranged forces of the Born charges. A mode's diffusivity sums its couplings to the others by the heat flux, and we gave that sum's delta function a Gaussian's standard deviation of 1.1 meV, which is four spacings of the lower half of the modes. The modes have Bose–Einstein statistics, and the structure is frozen at every temperature. Anharmonicity, the long free paths of sound waves, any electrons' heat and a film's interfaces are left out.", "known_error": "It usually reads low, and it failed its check on films. For about 55 bulk oxide glasses at room temperature, it gave a median 0.8 of the measured value, and 0.65 to 1.1 for eight in ten. About a quarter of those were measured as diffusivities, which we multiplied by our own heat capacities. For 19 oxide and nitride films the median was 0.8 too, but that range was 0.5 to 1.6, and it predicted the changes between one laboratory's films no better than assuming none. In–Zn and In–Ga–Zn oxides read 0.45 to 0.75, and no oxide of Hf or Zr could be checked. Other temperatures are nearly unchecked, and the cold values can be much lower still, as Si₃N₄'s was at 100 K.", "numerical_tests": "In tests on three to fourteen oxide cells each, other k-points, a higher cutoff or HSE06 moved the value at 300 K by under 2%. Twice the atoms moved Al₂O₃'s by 2%, and SiO₂'s by −1 ± 8%. VASP's force constants, with our own sum, agreed within 3% in two cells.", "cautions": ["Some of these results are doubtful; see the notes after them."], "at_300_k_w_per_m_k": 0.634, "its_standard_error_over_the_cells": 0.02, "by_cell_at_300_k_w_per_m_k": {"1": 0.675, "2": 0.668, "3": 0.678, "4": 0.577, "5": 0.626, "6": 0.584}, "thermal_diffusivity_at_300_k_mm2_per_s": 0.311, "by_temperature_w_per_m_k": {"100 K": 0.321, "150 K": 0.44, "200 K": 0.526, "250 K": 0.588, "300 K": 0.634, "400 K": 0.695, "500 K": 0.73, "600 K": 0.752}, "notes_on_the_results": {"cautions": ["In cell 3, some interpolated modes away from Γ are imaginary, and are left out."]}}, "minimum_thermal_conductivity": {"method": "Cahill and Pohl's formula, for comparison, with the speeds of sound from Voigt's averages of VASP's r²SCAN+rVV10 elastic constants. For those a learned potential proposed how the ions follow a strain.", "known_error": "For about 75 oxides and nitrides, the value at 300 K was a median 1.0 times the measured one, and 0.7 to 1.6 for eight in ten. Such cells' Young's moduli average about a fifth under the measured ones, so the speeds are probably a tenth low.", "longitudinal_and_transverse_speeds_km_per_s": [3.88, 2.06], "at_300_k_w_per_m_k": 0.69, "at_high_temperature_w_per_m_k": 0.74}, "thermodynamics": {"method": "Our harmonic sums over the same r²SCAN+rVV10 modes of our DFT code, at constant volume.", "known_error": "They weren't checked against measurements. They leave out anharmonicity, expansion, the glass transition and the configurational entropy.", "heat_capacity_j_per_g_k": {"100 K": 0.183, "150 K": 0.262, "200 K": 0.323, "250 K": 0.37, "300 K": 0.406, "400 K": 0.454, "500 K": 0.483, "600 K": 0.502}, "vibrational_entropy_at_300_k_j_per_k_and_mole_of_atoms": 21.3, "zero_point_energy_mev_per_atom": 72.5}, "vibrations": {"method": "Our sums over the same harmonic r²SCAN+rVV10 modes and Allen–Feldman diffusivities of our DFT code, with the cells pooled. A participation ratio is 1 where all atoms share a mode's energy equally.", "known_error": "They weren't checked against measurements. In four cells of various glasses, VASP's wavenumbers agreed within about 5 cm⁻¹ (root mean square). So small a cell describes the lowest band poorly, and overstates a localised mode's participation ratio.", "columns": ["per cent of the modes", "their mean diffusivity in mm²/s", "per cent of the conductivity at 300 K", "their mean participation ratio at Γ", "per cent of the infrared intensity at Γ, by the Born charges of every cell"], "by_wavenumber_per_cm": {"0 to 100": [13.9, 0.363, 21.9, 0.16, 1.6], "100 to 200": [15.5, 0.368, 23.9, 0.42, 3.9], "200 to 300": [16.0, 0.325, 20.2, 0.42, 9.9], "300 to 400": [13.5, 0.281, 13.3, 0.37, 12.8], "400 to 500": [11.0, 0.238, 7.9, 0.3, 13.5], "500 to 600": [8.2, 0.238, 5.0, 0.27, 15.7], "600 to 700": [6.4, 0.289, 3.9, 0.23, 14.8], "700 to 800": [4.4, 0.276, 2.0, 0.18, 7.8], "800 to 900": [4.5, 0.181, 1.0, 0.13, 8.5], "900 to 1000": [4.3, 0.155, 0.7, 0.1, 7.1], "1000 to 1100": [2.0, 0.138, 0.2, 0.07, 4.0], "1100 to 1200": [0.2, 0.021, 0.0, 0.02, 0.4]}}, "dielectric_response": {"method": "Perturbation theory in r²SCAN+rVV10 by our DFT code, on a shifted 2×2×2 mesh, with the ions' part from the harmonic modes at Γ. One soft mode can dominate that part in a cell, so these are medians over every cell.", "known_error": "These weren't themselves checked against measurements. In 356 oxide cells both constants were a median 2% above those of a method in VASP, whose static constant erred by about 25% against measured oxides. That one was 1.6 to 1.8 times too high for five of nine films with much La or Zr, and only 0.4 to 0.6 of the four highest measured constants, those of Nb₂O₅, SrTa₂O₆, LaLuO₃ and a bismuth borate.", "electronic_dielectric_constant": 4.26, "static_dielectric_constant": 19.7, "mean_born_charges_e": {"Nb": 5.77, "O": -2.38, "Pb": 3.12, "Si": 3.73, "Ti": 4.67}}, "run_times": ["r²SCAN+rVV10 relaxation, perturbation theory with a field and Allen–Feldman sums in our DFT code, 6 runs (98 to 102 atoms): 595 to 789 s each on 16 vCPUs (AMD EPYC, Intel Xeon)."]}